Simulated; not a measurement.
{"formula": "Na3Mg2NpSe6", "space_group": "C2/m", "property": "a calculation that gave no result", "of": {"calculation": "an absorption spectrum", "settings": {"gap": "HSE06", "wavelength": 589, "thickness": 500}}, "method": {"name": "an absorption spectrum, for the crystal as relaxed in r²SCAN", "program": "dft"}, "notes": ["The remaining notes are on the crystal's structure and ground state.", "A partly filled 5f shell has several states in r²SCAN, and a calculation can end in one that is up to 0.1 eV per atom above the lowest, with another gap and another ranking of the magnetic orders.", "The ground state's moments on neptunium are the spins alone, without the orbital moments that spin–orbit coupling brings. The real moments on neptunium, and their order, may be quite different, or they may vanish.", "With moments on an open 5f shell, the gap in r²SCAN was typically one to two thirds of HSE06's in our tests, both without spin–orbit coupling, which may narrow them.", "r²SCAN can choose the wrong magnetic order, or give one to a crystal that really has none."], "structure": {"cell": {"a": 6.878, "b": 11.912, "c": 7.313, "beta": 108.26}, "sites": [["Na", "2a", 0, 0, 0], ["Na", "4g", 0, 0.3335, 0], ["Mg", "4h", 0, 0.1667, 0.5], ["Np", "2d", 0, 0.5, 0.5], ["Se", "4i", 0.2415, 0, 0.7228], ["Se", "8j", 0.2409, 0.3335, 0.7237]], "relaxed_in": "r²SCAN", "starting_structure": "a calculated one from the Alexandria database"}, "ground_state": {"method": "r²SCAN", "program": "dft", "energy_above_hull_meV_per_atom": 22, "magnetic_order": "antiferromagnetic"}, "notes_on_the_results": {"notes": ["The electrons settled in another state when the spectrum was calculated."]}, "run_times": {"this_calculation": ["r²SCAN single point with independent-particle optics, with its SCF unconverged (24 atoms, 80 k-points, 129 empty bands, spin-polarised): 3.8 min on 16 vCPUs (AMD EPYC).", "r²SCAN single point with independent-particle optics (24 atoms, 80 k-points, 129 empty bands, k·p interpolation between the k-points, spin-polarised): 33 min on 16 vCPUs (AMD EPYC).", "Together these used 9.7 vCPU-hours."]}}